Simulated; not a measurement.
{"formula": "Ra2TeS", "space_group": "R-3m", "property": "spin–orbit splittings at the band edges", "method": {"name": "r²SCAN with spin–orbit coupling", "program": "dft", "known_error": "In our tests on 11 semiconductors with no atom heavier than tellurium, r²SCAN's split-off energies were typically 5% under the measured ones (in Carrier and Wei, arXiv:cond-mat/0403409), while its gaps are usually too narrow, and its spin splittings have had only one test against measurement (Sakano et al., arXiv:1205.3005)."}, "notes": ["The bands, and so the gap, were made self-consistent with spin–orbit coupling, with no atom moved.", "The crystal has an inversion, which with time reversal keeps every level twofold, so no band's spins are split.", "Coordinates of k are in the reciprocal axes of the conventional cell.", "The remaining notes are on the crystal's structure and ground state.", "Nearly all the compounds of Ra from which the hull is built are copies of like elements' compounds, so a missing competing phase is likelier than usual.", "The gap in r²SCAN+rVV10 is typically 20 to 30% too narrow, by our tests.", "With spin–orbit coupling a gap in r²SCAN+rVV10 is usually too narrow, so it needn't be nearer the real one than the gap without."], "values": {"r²SCAN_gap_without_the_coupling_eV": 2.19, "r²SCAN_gap_with_the_coupling_eV": 1.96, "valence_top_at": "Γ", "conduction_bottom_at": "zone-boundary point k = (0, 0.5, 1)", "valence_split_off_energy_eV": 0.69, "valence_spin_splitting_meV": 0, "valence_spin_splitting_coefficient_α_eV_Å": 0, "conduction_spin_splitting_meV": 0, "conduction_spin_splitting_coefficient_α_eV_Å": 0}, "structure": {"cell": {"a": 4.863, "c": 23.978}, "sites": [["Ra", "6c", 0, 0, 0.2424], ["Te", "3a", 0, 0, 0], ["S", "3b", 0, 0, 0.5]], "relaxed_in": "r²SCAN+rVV10", "starting_structure": "a guess, made by putting other elements into another crystal's structure, with its cell estimated from like compounds, by learned potentials and a fit to DFT's volumes"}, "ground_state": {"method": "r²SCAN+rVV10", "program": "dft", "energy_above_hull_meV_per_atom": 28, "magnetic_order": "none"}, "notes_on_the_results": {"notes": ["Without the coupling, the valence edge at Γ has three levels within 297 meV. With it, the second pair of levels there lies 211 meV lower than the first, and the third 845 meV lower. That fits one threefold level which the crystal field has split, with a split-off energy of 694 meV, though the levels' orbitals weren't examined.", "Without the coupling, the conduction edge isn't a threefold level that lies clear of the other bands, so it gets no split-off energy."]}, "run_times": {"this_property": ["r²SCAN single point, 2 runs (4 atoms): 7 s (64 k-points) and 11 s (256 k-points) on 4 vCPUs (Intel Xeon).", "r²SCAN single point with band energies, 2 runs (4 atoms, 64 k-points): 7 s (bands at 9 k-points) and 11 s (bands at 48 k-points) on 4 vCPUs (Intel Xeon).", "r²SCAN+SOC single point with band energies (4 atoms, 64 k-points, with a search for the band edges over many further k-points): 65 s on 16 vCPUs (Intel Xeon).", "Together these used 20 vCPU-minutes."]}}